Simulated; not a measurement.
{"material": "amorphous La₀.₈Mg₀.₂O₁.₄ on GaN", "family": "amorphous insulators on GaN and silicon carbide", "design": {"channel": "GaN", "host": "La", "guest": "Mg", "share": 0.2, "nitrogen": 0}, "what": "one cell of amorphous La₀.₈Mg₀.₂O₁.₄", "formula": "La32Mg8O56", "method": "Quenched from the melt with the learned potential PET-MAD, which also gave the vibrations, and relaxed with its cell in r²SCAN (our DFT code). The gap with vibrations is from one snapshot, so its difference from the gap at rest is noisy. A gap is at Γ. It passes over one filled level for every 20 anions, and up to as many empty ones that are spread over fewer than ten atoms. The optical permittivity is from r²SCAN in VASP.", "check_against_measurements": {"summary": "Barriers for holes were compared with 18 photoemission values from three groups, mostly of simple oxides on GaN. A change of insulator within one group's values was 0.63 eV off, against 1.03 eV for predicting no change, but among the metal oxides alone it was hardly better than predicting no change. Barriers for electrons failed the same check (1.6 eV off, no better than no change), and oxynitrides, the interface's own dipole and the other properties are unchecked.", "properties": {"barrier for holes": {"bar": "missed, with an error in a change of 0.63 eV, where 0.5 was allowed and predicting no change gives 1.03", "least_change_taken_as_resolved": "0.65 eV"}}, "failed": {"barrier for electrons": "an error in a change of 1.63 eV, against a bar of 0.50 and 1.60 for predicting no change"}}, "known_limit": "Against 12 measured cases on GaN and SiC, ten of this method's conduction edges were within about 0.8 eV, as often high as low. MgO's was about 3 eV too low, and that of an oxide of Al and Ti 1.5 eV too high. So a change in the barrier for electrons between insulators was no better than predicting none.", "caveats": ["By our own rule, a cell is partly crystallised if its cations' strongest Bragg peak is over half a perfect crystal's. Glassy ones have 0.15 to 0.4 of it, and some lie between.", "The hybrid's gaps of these glasses can miss those of real films by about 2 eV either way. Silica's is 9.9 eV against a measured 8.9 (Afanas'ev and Stesmans, 2000), and MgO's barriers on GaN are 2.3 eV for holes and 0.1 for electrons, against a measured 1.2 and 2.8 (Supardan and colleagues, 2019)."], "quench_ps": 14.1, "partly_crystallised": false, "density_g_cm3": 5.564, "optical_permittivity_zz": 3.977, "gap_ev": {"r2scan": 3.691, "hse06": 4.653, "dielectric_dependent_pbe0": 5.399, "dielectric_dependent_pbe0_with_vibrations": 5.123}, "cations": {"La": {"anions_around": 6.062, "median_bond_angstrom": 2.44}, "Mg": {"anions_around": 4.625, "median_bond_angstrom": 2.009}}, "largest_force_left_ev_angstrom": 0.05, "structure_from_learned_potential": {"lattice_angstrom": [[11.767, 0.0, 0.0], [0.0, 11.767, 0.0], [0.0, 0.0, 11.767]], "sites_fractional": [["La", 0.3716, 0.4192, 0.2673], ["La", 0.859, 0.0738, 0.0651], ["O", 0.9929, 0.055, 0.5016], ["La", 0.5605, 0.1583, 0.4343], ["O", 0.6312, 0.9277, 0.77], ["O", 0.8015, 0.4021, 0.9098], ["O", 0.4982, 0.1379, 0.8828], ["La", 0.7541, 0.5932, 0.4001], ["O", 0.0854, 0.8414, 0.8268], ["La", 0.1269, 0.2881, 0.1072], ["O", 0.3978, 0.8222, 0.7305], ["O", 0.6701, 0.4924, 0.5692], ["La", 0.592, 0.8752, 0.3381], ["Mg", 0.9645, 0.4509, 0.5835], ["O", 0.3172, 0.4451, 0.4568], ["O", 0.3147, 0.3537, 0.7047], ["O", 0.8589, 0.102, 0.6956], ["O", 0.9733, 0.3836, 0.1995], ["O", 0.7014, 0.775, 0.4763], ["Mg", 0.7321, 0.3374, 0.5319], ["La", 0.4635, 0.9247, 0.8869], ["O", 0.3179, 0.9998, 0.0084], ["La", 0.153, 0.4753, 0.8006], ["O", 0.425, 0.8013, 0.4387], ["La", 0.5832, 0.6187, 0.0828], ["O", 0.5372, 0.4672, 0.9014], ["La", 0.0357, 0.9798, 0.3211], ["O", 0.7657, 0.1683, 0.9132], ["O", 0.0148, 0.1374, 0.208], ["Mg", 0.6543, 0.3588, 0.2525], ["La", 0.1942, 0.3006, 0.5385], ["La", 0.0519, 0.5249, 0.3279], ["La", 0.4258, 0.6237, 0.823], ["La", 0.3051, 0.182, 0.8021], ["O", 0.1934, 0.4665, 0.1809], ["O", 0.9072, 0.619, 0.2402], ["O", 0.6546, 0.72, 0.2386], ["La", 0.8904, 0.5016, 0.0599], ["O", 0.9282, 0.5888, 0.4923], ["O", 0.9898, 0.9111, 0.1351], ["O", 0.5328, 0.3475, 0.3702], ["La", 0.8364, 0.7899, 0.1662], ["La", 0.2716, 0.6298, 0.541], ["La", 0.7483, 0.5103, 0.7536], ["O", 0.0117, 0.0819, 0.9235], ["O", 0.1281, 0.4891, 0.5947], ["O", 0.2948, 0.5222, 0.9406], ["La", 0.4188, 0.1457, 0.0951], ["O", 0.2328, 0.9573, 0.3455], ["O", 0.6598, 0.6835, 0.765], ["O", 0.7576, 0.9175, 0.0245], ["O", 0.2876, 0.2229, 0.2277], ["O", 0.5926, 0.2552, 0.612], ["La", 0.4801, 0.415, 0.5754], ["La", 0.5684, 0.7788, 0.6192], ["Mg", 0.2291, 0.8183, 0.7453], ["O", 0.7253, 0.2203, 0.1744], ["O", 0.0067, 0.325, 0.4655], ["O", 0.3455, 0.1453, 0.4875], ["O", 0.9479, 0.5533, 0.7441], ["O", 0.4506, 0.603, 0.6245], ["La", 0.8041, 0.966, 0.524], ["La", 0.9311, 0.2603, 0.8327], ["La", 0.6639, 0.1214, 0.7476], ["La", 0.7746, 0.8144, 0.8572], ["Mg", 0.255, 0.5908, 0.0842], ["O", 0.8194, 0.9378, 0.3228], ["O", 0.7667, 0.3972, 0.372], ["O", 0.4992, 0.7507, 0.9594], ["O", 0.4727, 0.0458, 0.2786], ["O", 0.2023, 0.7472, 0.0966], ["O", 0.4819, 0.3408, 0.1103], ["O", 0.7892, 0.6709, 0.003], ["O", 0.4003, 0.6051, 0.1794], ["O", 0.5927, 0.9822, 0.5194], ["La", 0.6523, 0.3125, 0.9965], ["La", 0.1345, 0.9109, 0.0032], ["La", 0.3197, 0.9481, 0.5422], ["Mg", 0.3975, 0.3981, 0.9741], ["O", 0.1718, 0.8228, 0.5855], ["O", 0.2264, 0.6485, 0.7432], ["O", 0.8865, 0.8538, 0.6757], ["O", 0.2931, 0.2659, 0.9744], ["O", 0.0419, 0.3845, 0.9502], ["O", 0.0921, 0.2209, 0.6988], ["La", 0.007, 0.7078, 0.6415], ["La", 0.0384, 0.0076, 0.7192], ["O", 0.1873, 0.6696, 0.3621], ["La", 0.8823, 0.2479, 0.3148], ["Mg", 0.9256, 0.2024, 0.5713], ["La", 0.3041, 0.7763, 0.2613], ["Mg", 0.3175, 0.0979, 0.3291], ["O", 0.8537, 0.3433, 0.6518], ["O", 0.2527, 0.0038, 0.7321], ["O", 0.7723, 0.176, 0.4763], ["O", 0.7002, 0.4631, 0.1298]]}, "structure_after_r2scan": {"lattice_angstrom": [[11.823, -0.067, 0.003], [-0.067, 11.9, 0.06], [0.003, 0.06, 11.742]], "sites_fractional": [["La", 0.3727, 0.4161, 0.2676], ["La", 0.8611, 0.0727, 0.0615], ["O", 0.9915, 0.0581, 0.498], ["La", 0.5595, 0.1585, 0.434], ["O", 0.631, 0.9284, 0.7698], ["O", 0.7987, 0.4033, 0.9087], ["O", 0.4998, 0.1393, 0.8847], ["La", 0.7563, 0.5959, 0.4025], ["O", 0.0856, 0.8392, 0.8282], ["La", 0.1271, 0.2932, 0.1073], ["O", 0.3974, 0.8248, 0.7377], ["O", 0.6699, 0.4917, 0.5684], ["La", 0.5878, 0.8737, 0.3401], ["Mg", 0.9653, 0.451, 0.5853], ["O", 0.3195, 0.4413, 0.4583], ["O", 0.3122, 0.3485, 0.7065], ["O", 0.8552, 0.1007, 0.6941], ["O", 0.9729, 0.3867, 0.1972], ["O", 0.6972, 0.7747, 0.4772], ["Mg", 0.7313, 0.3383, 0.53], ["La", 0.4681, 0.9229, 0.892], ["O", 0.3175, 0.0023, 0.0019], ["La", 0.1562, 0.4725, 0.803], ["O", 0.4244, 0.8021, 0.4406], ["La", 0.5844, 0.6204, 0.0881], ["O", 0.537, 0.4612, 0.8891], ["La", 0.0352, 0.9866, 0.318], ["O", 0.7646, 0.171, 0.9129], ["O", 0.0099, 0.1424, 0.2019], ["Mg", 0.658, 0.362, 0.2542], ["La", 0.1933, 0.2996, 0.5405], ["La", 0.0494, 0.5228, 0.3285], ["La", 0.4275, 0.6239, 0.8251], ["La", 0.3093, 0.176, 0.8031], ["O", 0.1955, 0.4659, 0.1832], ["O", 0.9086, 0.62, 0.2387], ["O", 0.656, 0.7219, 0.2404], ["La", 0.8873, 0.5033, 0.0588], ["O", 0.9289, 0.5901, 0.4951], ["O", 0.9927, 0.9121, 0.1335], ["O", 0.5356, 0.3478, 0.3709], ["La", 0.8379, 0.7912, 0.1677], ["La", 0.2706, 0.6252, 0.5436], ["La", 0.7468, 0.5115, 0.7523], ["O", 0.0077, 0.0788, 0.9184], ["O", 0.1294, 0.4859, 0.5974], ["O", 0.299, 0.5207, 0.9439], ["La", 0.4148, 0.1469, 0.0947], ["O", 0.2317, 0.9571, 0.3436], ["O", 0.6625, 0.6845, 0.7642], ["O", 0.7589, 0.9164, 0.0258], ["O", 0.2862, 0.2221, 0.228], ["O", 0.5908, 0.2551, 0.6125], ["La", 0.4805, 0.4142, 0.5785], ["La", 0.5664, 0.7811, 0.6212], ["Mg", 0.2287, 0.8158, 0.7467], ["O", 0.726, 0.2262, 0.1757], ["O", 0.0075, 0.3285, 0.4635], ["O", 0.3443, 0.1431, 0.4882], ["O", 0.9494, 0.5504, 0.7455], ["O", 0.4501, 0.6025, 0.6272], ["La", 0.8051, 0.9671, 0.5228], ["La", 0.9278, 0.2636, 0.8307], ["La", 0.6643, 0.1214, 0.7461], ["La", 0.7739, 0.8151, 0.8575], ["Mg", 0.2608, 0.5903, 0.0873], ["O", 0.8289, 0.9354, 0.3248], ["O", 0.7705, 0.4024, 0.3715], ["O", 0.5033, 0.7499, 0.9623], ["O", 0.4718, 0.0463, 0.2771], ["O", 0.2107, 0.7471, 0.094], ["O", 0.4779, 0.3397, 0.1058], ["O", 0.7927, 0.6737, 0.0043], ["O", 0.404, 0.604, 0.1848], ["O", 0.5936, 0.9832, 0.5167], ["La", 0.6512, 0.312, 0.9965], ["La", 0.1369, 0.9076, 0.002], ["La", 0.3155, 0.9474, 0.5406], ["Mg", 0.398, 0.3944, 0.9667], ["O", 0.1742, 0.8154, 0.5851], ["O", 0.2273, 0.6467, 0.747], ["O", 0.8881, 0.8539, 0.6753], ["O", 0.2893, 0.2646, 0.9711], ["O", 0.0405, 0.3848, 0.949], ["O", 0.0799, 0.2219, 0.693], ["La", 0.0073, 0.707, 0.6467], ["La", 0.0347, 0.0088, 0.7223], ["O", 0.1876, 0.6641, 0.3631], ["La", 0.882, 0.2509, 0.3141], ["Mg", 0.9274, 0.2037, 0.5724], ["La", 0.3008, 0.7751, 0.2649], ["Mg", 0.318, 0.0975, 0.3293], ["O", 0.8515, 0.3431, 0.6508], ["O", 0.2459, 0.0052, 0.726], ["O", 0.7699, 0.1778, 0.4735], ["O", 0.698, 0.4657, 0.1288]]}, "run_times": ["r²SCAN and HSE06 on the channel's crystal in our DFT code (4 atoms): 11 s on 16 vCPUs (Intel Xeon).", "melt, quench and vibrations of the glass with PET-MAD, 6 runs (96 atoms): 672 to 782 s each on 4 vCPUs (Intel Xeon).", "r²SCAN relaxation of the glass in our DFT code, 6 runs (96 atoms): 94 to 1,003 s each on 16 vCPUs (AMD EPYC).", "levels of the glass in our DFT code, once with HSE06 and twice with dielectric-dependent PBE0, 6 runs (96 atoms): 298 to 543 s each on 16 vCPUs (AMD EPYC, Intel Xeon).", "melt and quench of the insulator on the channel with PET-MAD, 10 runs (273 atoms): 1,064 to 3,438 s each on 16 vCPUs (AMD EPYC).", "r²SCAN relaxation of the stack in our DFT code, 10 runs (363 atoms): 436 to 802 s each on 16 vCPUs (AMD EPYC, Intel Xeon)."]}